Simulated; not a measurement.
{"formula": "Pb10ZnCr6Si2O32F2", "space_group": "P-1", "property": "electric field gradients and quadrupole couplings", "method": {"name": "r²SCAN", "program": "dft", "known_error": "In our tests on 74 crystals, 83 quadrupole couplings of various elements lay typically 10% from the measured ones, and within 25% four times in five, though small ones can be far off."}, "notes": ["The gradients are for atoms at rest. Vzz is the tensor's principal value of largest size. A coupling is the size of eQVzz/h, for the isotope's tabulated quadrupole moment Q (Stone, IAEA, INDC(NDS)-0833, 2021). A site's number counts its element's sites in the structure's order.", "Spin–orbit coupling is left out, which can move the gradients at and beside Pb. In our tests it moved some heavy elements' by next to nothing, and Bi's in Bi₂Se₃ by over half.", "The remaining notes are on the crystal's structure and ground state.", "The gap in r²SCAN is typically 20 to 30% too narrow, by our tests."], "caution": "Some of these results are doubtful; see the notes after them.", "values": {"sites": {"Pb1": {"Vzz_1e21_V_per_m2": -27.5, "asymmetry": 0.47}, "Pb2": {"Vzz_1e21_V_per_m2": -23.3, "asymmetry": 0.59}, "Pb3": {"Vzz_1e21_V_per_m2": -28.0, "asymmetry": 0.93}, "Pb4": {"Vzz_1e21_V_per_m2": -20.4, "asymmetry": 0.5}, "Pb5": {"Vzz_1e21_V_per_m2": -17.2, "asymmetry": 0.74}, "Zn": {"Vzz_1e21_V_per_m2": -4.69, "asymmetry": 0.46, "Vzz_axis": "towards a neighbouring O", "isotope": "67Zn", "quadrupole_coupling_size_MHz": 13.8, "highest_NQR_line_MHz": 3.99}, "Cr1": {"Vzz_1e21_V_per_m2": -1.55, "asymmetry": 0.72, "isotope": "53Cr", "quadrupole_coupling_size_MHz": 5.63, "highest_NQR_line_MHz": 3.05}, "Cr2": {"Vzz_1e21_V_per_m2": 1.11, "asymmetry": 0.27, "isotope": "53Cr", "quadrupole_coupling_size_MHz": 4.03, "highest_NQR_line_MHz": 2.04}, "Cr3": {"Vzz_1e21_V_per_m2": -0.84, "asymmetry": 0.37, "isotope": "53Cr", "quadrupole_coupling_size_MHz": 3.06, "highest_NQR_line_MHz": 1.56}, "Si": {"Vzz_1e21_V_per_m2": -1.42, "asymmetry": 0.47}, "O1": {"Vzz_1e21_V_per_m2": -4.15, "asymmetry": 0.77, "isotope": "17O", "quadrupole_coupling_size_MHz": 2.57, "highest_NQR_line_MHz": 0.706}, "O2": {"Vzz_1e21_V_per_m2": -5.25, "asymmetry": 0.5, "isotope": "17O", "quadrupole_coupling_size_MHz": 3.25, "highest_NQR_line_MHz": 0.934}, "O3": {"Vzz_1e21_V_per_m2": 3.62, "asymmetry": 0.68, "isotope": "17O", "quadrupole_coupling_size_MHz": 2.24, "highest_NQR_line_MHz": 0.625}, "O4": {"Vzz_1e21_V_per_m2": 3.66, "asymmetry": 0.37, "isotope": "17O", "quadrupole_coupling_size_MHz": 2.27, "highest_NQR_line_MHz": 0.663}, "O5": {"Vzz_1e21_V_per_m2": 1.72, "asymmetry": 0.94, "isotope": "17O", "quadrupole_coupling_size_MHz": 1.06, "highest_NQR_line_MHz": 0.284}, "O6": {"Vzz_1e21_V_per_m2": 2.84, "asymmetry": 0.29, "isotope": "17O", "quadrupole_coupling_size_MHz": 1.76, "highest_NQR_line_MHz": 0.518}, "O7": {"Vzz_1e21_V_per_m2": -5.12, "asymmetry": 0.76, "isotope": "17O", "quadrupole_coupling_size_MHz": 3.17, "highest_NQR_line_MHz": 0.873}, "O8": {"Vzz_1e21_V_per_m2": 3.96, "asymmetry": 0.45, "isotope": "17O", "quadrupole_coupling_size_MHz": 2.45, "highest_NQR_line_MHz": 0.709}, "O9": {"Vzz_1e21_V_per_m2": 4.59, "asymmetry": 0.36, "isotope": "17O", "quadrupole_coupling_size_MHz": 2.84, "highest_NQR_line_MHz": 0.831}, "O10": {"Vzz_1e21_V_per_m2": 3.04, "asymmetry": 0.32, "isotope": "17O", "quadrupole_coupling_size_MHz": 1.88, "highest_NQR_line_MHz": 0.553}, "O11": {"Vzz_1e21_V_per_m2": 2.79, "asymmetry": 0.43, "isotope": "17O", "quadrupole_coupling_size_MHz": 1.73, "highest_NQR_line_MHz": 0.501}, "O12": {"Vzz_1e21_V_per_m2": 3.09, "asymmetry": 0.31, "isotope": "17O", "quadrupole_coupling_size_MHz": 1.91, "highest_NQR_line_MHz": 0.563}, "O13": {"Vzz_1e21_V_per_m2": 2.07, "asymmetry": 0.79, "isotope": "17O", "quadrupole_coupling_size_MHz": 1.28, "highest_NQR_line_MHz": 0.351}, "O14": {"Vzz_1e21_V_per_m2": 3.0, "asymmetry": 0.39, "isotope": "17O", "quadrupole_coupling_size_MHz": 1.86, "highest_NQR_line_MHz": 0.541}, "O15": {"Vzz_1e21_V_per_m2": 2.53, "asymmetry": 0.58, "isotope": "17O", "quadrupole_coupling_size_MHz": 1.57, "highest_NQR_line_MHz": 0.444}, "O16": {"Vzz_1e21_V_per_m2": 2.96, "asymmetry": 0.83, "isotope": "17O", "quadrupole_coupling_size_MHz": 1.83, "highest_NQR_line_MHz": 0.498}, "F": {"Vzz_1e21_V_per_m2": -6.08, "asymmetry": 0.23}}}, "structure": {"cell": {"a": 9.569, "b": 9.891, "c": 10.008, "alpha": 65.33, "beta": 71.23, "gamma": 69.32}, "sites": [["Pb", "2i", 0.1254, 0.2552, 0.3469], ["Pb", "2i", 0.1583, 0.6521, 0.9342], ["Pb", "2i", 0.2659, 0.4667, 0.5767], ["Pb", "2i", 0.3276, 0.036, 0.7045], ["Pb", "2i", 0.3579, 0.7588, 0.1715], ["Zn", "1a", 0, 0, 0], ["Cr", "2i", 0.2423, 0.8433, 0.4861], ["Cr", "2i", 0.2631, 0.1656, 0.0104], ["Cr", "2i", 0.458, 0.3556, 0.2174], ["Si", "2i", 0.0258, 0.663, 0.2902], ["O", "2i", 0.0102, 0.4902, 0.7043], ["O", "2i", 0.0707, 0.7716, 0.1144], ["O", "2i", 0.1133, 0.2838, 0.0809], ["O", "2i", 0.1353, 0.2577, 0.6165], ["O", "2i", 0.1331, 0.9445, 0.3669], ["O", "2i", 0.1522, 0.7244, 0.6379], ["O", "2i", 0.1728, 0.6222, 0.3607], ["O", "2i", 0.2104, 0.034, 0.9865], ["O", "2i", 0.2923, 0.9621, 0.5261], ["O", "2i", 0.3087, 0.4256, 0.1401], ["O", "2i", 0.3497, 0.2613, 0.8459], ["O", "2i", 0.3932, 0.7357, 0.8834], ["O", "2i", 0.3804, 0.0776, 0.1232], ["O", "2i", 0.3941, 0.7327, 0.4107], ["O", "2i", 0.413, 0.2333, 0.3835], ["O", "2i", 0.4923, 0.5078, 0.7701], ["F", "2i", 0.1155, 0.9296, 0.8182]], "relaxed_in": "r²SCAN", "starting_structure": "a calculated one from the Materials Project"}, "ground_state": {"method": "r²SCAN", "program": "dft", "energy_above_hull_meV_per_atom": 4, "magnetic_order": "none"}, "notes_on_the_results": {"notes": ["We haven't compared a gradient at Pb1, Pb2, Pb3, Pb4 and Pb5 with measurement, so the known error doesn't cover it.", "Where the asymmetry is near 1, Vzz's sign and axis say little."]}, "run_times": {"this_property": ["r²SCAN single point with electric field gradients (53 atoms, 60 k-points): 76 s on 16 vCPUs (Intel Xeon)."]}}